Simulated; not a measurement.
{"fragment": "BHF2", "formula": "BHF2", "face": "Pt(111)", "about": "Part of a network of reactions for the thermal atomic layer deposition of Pt on itself. The slab was cut from the crystal at rev-vdW-DF2's lattice (a = 3.954 Å), and is 6.8 Å thick, with its lowest 50% of atoms held. In rev-vdW-DF2's tests of this slab with Cl, CO and an adatom, a finer k-mesh than the energies' moved an energy of adsorption by up to 0.02 eV (1.5%), a wider cell (where the site was the same) by 0.03 eV (1.7%), and more held layers by 0.04 eV (2.7%), where the percentages are of those energies' mean size.", "method": "Plane-wave PAW DFT. rev-vdW-DF2 made the structures and vibrations, from starts that learned potentials proposed, and r²SCAN+rVV10, optB88-vdW and RPBE are single points on those structures. optB88-vdW is close kin to rev-vdW-DF2, so their agreement shows little, and RPBE has no dispersion, so it binds large fragments too weakly. A star marks what is adsorbed. Each fragment is alone in its cell on a clean face, where a film that grows is crowded and rough. Energies are electronic, with no zero-point energy unless they say so. The slab is Pt76, with its lowest 38 atoms held, in a cell of 1.29 nm² by 25 Å, with a dipole correction. Its k-mesh is 2×2 shifted for structures and 3×3 shifted for energies, which are extrapolated from a Gaussian smearing of 0.2 eV. Each energy had a search for lower electronic states. rev-vdW-DF2's also tested for a magnet, and the other methods have spin only where it found one. Free molecules and solids were relaxed in rev-vdW-DF2 too, in cells and meshes of their own, and each method has one cutoff for them and the slab. Atoms count as bonded within 1.22 times the sum of their covalent radii plus 0.1 Å, and hollows of different stacking aren't told apart. Wavenumbers are with the slab held still, so by the reduced mass the stretch of a bond to one of its atoms is too low, by up to about half where that atom is much the lighter.", "search": "The learned potential PET-MAD relaxed 112 starts, which were made by docking it at random sites. It then tried 64 changes to the lowest. Another learned potential relaxed 144 more starts. DFT relaxed 6 of the proposed structures. Its state came from none of those searches' starts, but from a second search or a saddle's descent.", "known_errors": ["Against 9 binding energies of H, O and small molecules on Ru, Rh and Ir, derived from measurements, the mean absolute error was 0.33 eV (29% of the mean size) in rev-vdW-DF2, 0.49 (43%) in r²SCAN+rVV10, 0.33 (29%) in optB88-vdW and 0.29 (25%) in RPBE. In rev-vdW-DF2, all of them were too strong. RPBE's error is mostly that of NH₃ and two alkanes, which it binds too weakly or not at all. In rev-vdW-DF2, 7 differences between them of over 0.2 eV (0.61 on average) were 25% off, and 100% had the right sign. So rev-vdW-DF2 missed our pass mark (0.2 eV and 25%, with differences under 50% off and 85% right in sign). Trends between faces are barely tested. No measured case had a halogen, a precursor or a large ligand, or was on Mo or a compound.", "A random 75 early fragments were searched again, about three times as hard and from another seed. In rev-vdW-DF2 that found a state over 0.1 eV lower (3% of a mean formation energy) in 6 of them, by at most 0.8 eV. The larger ones among them had had about 50 to 65 starts on PET-MAD, where later ones have 112."], "first_starts_that_became_something_else_on_PET-MAD": {"BF2* + H*": 109}, "adsorption_energy_eV": {"reaction": "BHF2(g) → BHF2*", "rev-vdW-DF2": -0.1, "r²SCAN+rVV10": -0.15, "optB88-vdW": -0.14, "RPBE": 0.05, "range": "0.20 eV, 182% of their mean size (0.05 eV without RPBE)", "signs": "differ, but only by RPBE's"}, "formation_energy_eV": {"reaction": "2 HF(g) + BH3(g) → BHF2* + 2 H2(g)", "rev-vdW-DF2": -3.05, "r²SCAN+rVV10": -3.17, "optB88-vdW": -3.15, "RPBE": -2.67, "range": "0.50 eV, 17% of their mean size (0.12 eV without RPBE)", "signs": "agree"}, "desorption": {"about": "Whole, by detailed balance with an ideal gas, assuming that every collision sticks with no barrier, on 15 sites a nm². It may react sooner. The adsorbate's atoms vibrate harmonically on a rigid slab, with imaginary modes and those under 50 cm⁻¹ raised to that, which understates the entropy of what is loosely bound.", "°C": [200, 300, 400], "rev-vdW-DF2_zero_point_change_on_adsorbing_eV": 0.02, "free_energy_of_adsorption_at_10_Pa_eV": {"rev-vdW-DF2": [0.91, 1.11, 1.3], "r²SCAN+rVV10": [0.86, 1.05, 1.25], "optB88-vdW": [0.87, 1.07, 1.26]}, "log10_rate_constant_per_s": {"rev-vdW-DF2": [13.8, 13.8, 13.7], "r²SCAN+rVV10": [13.2, 13.3, 13.3], "optB88-vdW": [13.3, 13.4, 13.4], "range": [0.6, 0.5, 0.4]}, "unbound_at_this_structure_or_too_weakly_bound_for_a_rate_in": ["RPBE"]}, "in_rev-vdW-DF2": {"bonded": "no bond to the slab", "bonds_to_the_slab_Å": "none, and the nearest contact is 3.37 Å", "own_bonds_Å": {"F1–B2": 1.32, "B2–H3": 1.2, "B2–F4": 1.33}, "bader_charge_e": -0.02, "bader_charges_e": {"F1": -0.82, "B2": 2.21, "H3": -0.57, "F4": -0.84}, "work_function_eV": {"clean": 5.95, "with_it": 5.73}, "largest_move_of_a_slab_atom_Å": 0.01, "wavenumbers_cm-1": "23i 11i 15 18 41 53 521 889 1050 1133 1363 2625", "structure_Å": "F1 0.00 0.00 4.65; B2 -1.27 0.27 4.38; H3 -2.00 0.69 5.22; F4 -1.70 0.05 3.14"}, "doubts": ["Some of these results are doubtful; see the notes after them."], "notes_on_the_results": {"doubts": ["In DFT 5 of its 6 starts didn't stay whole, and the lowest of those became BF2* + H*, so this minimum may be a high and short-lived one, whose energy is no guide to how strongly the face binds it."]}, "run_times": ["a search for a fragment's poses with the learned potential PET-MAD (80 atoms): 848 s on 16 vCPUs (AMD EPYC).", "relaxations with a learned potential, and not DFT (80 atoms): 18 s on one shared H100.", "rev-vdW-DF2 relaxation of a slab, 7 runs (76 to 80 atoms): 85 to 903 s each on 16 vCPUs (AMD EPYC, Intel Xeon).", "rev-vdW-DF2 single point on a slab, with a search for lower electronic states, 3 runs (76 to 80 atoms): 26 to 1,603 s each on 16 vCPUs (AMD EPYC, Intel Xeon).", "r²SCAN+rVV10 single point on a slab, with a search for lower electronic states, 2 runs (76 to 80 atoms): 201 to 438 s each on 16 vCPUs (AMD EPYC, Intel Xeon).", "optB88-vdW single point on a slab, with a search for lower electronic states, 2 runs (76 to 80 atoms): 106 to 228 s each on 16 vCPUs (AMD EPYC, Intel Xeon).", "RPBE single point on a slab, with a search for lower electronic states, 2 runs (76 to 80 atoms): 56 to 88 s each on 16 vCPUs (AMD EPYC, Intel Xeon).", "rev-vdW-DF2 force constants of an adsorbate by finite differences in the DFT code (80 atoms): 459 s on 16 vCPUs (AMD EPYC)."]}